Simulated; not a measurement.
{"formula": "ZrCoGe", "space_group": "Pnma", "property": "electric field gradients and quadrupole couplings", "method": {"name": "r²SCAN", "program": "dft", "known_error": "In our tests on 74 crystals, none a known magnet or with a U, 83 quadrupole couplings lay typically 10% from the measured ones, but small ones can be far off, and in four salts with nearly degenerate d orbitals Fe's Mössbauer splittings were mostly 1.6 to 3 times too large."}, "notes": ["The gradients are for atoms at rest. Vzz is the tensor's principal value of largest size. A coupling is the size of eQVzz/h, for the isotope's tabulated quadrupole moment Q (Stone, IAEA, INDC(NDS)-0833, 2021).", "The gradients are those of the magnetic state, whose order, uneven filling of the orbitals or slight distortion can give a site a gradient or an asymmetry that the structure's symmetry forbids. Where it makes a site's atoms differ, the largest is given. An NQR line leaves out the hyperfine field of that order, which would split it.", "The remaining notes are on the crystal's structure and ground state.", "r²SCAN can give a metal moments that are too large, or that the real one lacks, and can choose the wrong order."], "caution": "Some of these results are doubtful; see the notes after them.", "values": {"sites": {"Zr": {"Vzz_1e21_V_per_m2": -3.24, "asymmetry": 0.56, "isotope": "91Zr", "quadrupole_coupling_size_MHz": 13.8, "highest_NQR_line_MHz": 3.92}, "Co": {"Vzz_1e21_V_per_m2": 4.13, "asymmetry": 0.93, "Vzz_axis": "at 88° to its shortest bond (to Ge)", "isotope": "59Co", "quadrupole_coupling_size_MHz": 41.9, "highest_NQR_line_MHz": 8.14}, "Ge": {"Vzz_1e21_V_per_m2": 2.98, "asymmetry": 0.9, "isotope": "73Ge", "quadrupole_coupling_size_MHz": 14.1, "highest_NQR_line_MHz": 2.19}}}, "structure": {"cell": {"a": 6.541, "b": 4.031, "c": 7.104}, "sites": [["Zr", "4c", 0.0017, 0.25, 0.2062], ["Co", "4c", 0.3511, 0.25, 0.9308], ["Ge", "4c", 0.2229, 0.25, 0.6004]], "relaxed_in": "r²SCAN", "starting_structure": "a calculated one from the Materials Project"}, "ground_state": {"method": "r²SCAN", "program": "dft", "energy_above_hull_meV_per_atom": 0, "magnetic_order": "antiferromagnetic"}, "notes_on_the_results": {"notes": ["By Löwdin's projections, Co's d orbitals hold 7.88 electrons, and dxy + dx²−y² − (dxz + dyz)/2 − dz² is +0.08, with z along the axis of Vzz. These counts move charge from anions to cations, so they compare only between sites with like neighbours, and to about 0.03 electron. A positive imbalance makes Vzz more positive, but uneven p orbitals, which aren't counted, often outweigh it.", "At Zr and Ge, a coarser mesh of k-points may change the gradient by up to a quarter, or by 0.04 × 10²¹ V/m² where it is small.", "Where the asymmetry is near 1, Vzz's sign and axis say little.", "The remaining notes are on the crystal's structure and ground state.", "Learned potentials relaxed some other structures of this formula and put them higher, and DFT didn't calculate them, so one may still be lower."]}, "run_times": {"this_property": ["r²SCAN single point with electric field gradients, 2 runs (12 atoms, spin-polarised): 66 s (450 k-points) and 1.8 min (1,008 k-points) on 16 vCPUs (AMD EPYC).", "r²SCAN single point (12 atoms, 450 k-points, spin-polarised): 54 s on 16 vCPUs (AMD EPYC).", "Together these used 61 vCPU-minutes."]}}